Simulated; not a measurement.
{"film": "amorphous In–La oxide (In:La = 5:1)", "defect": "one H in an oxygen vacancy", "series": "Single H atoms in oxygen vacancies in amorphous In–La oxide (In:La = 5:1), from site to site", "method": "Plane-wave PAW DFT in our DFT code, at the one k-point (¼, ¼, ¼) and at the film's own fixed lattice. r²SCAN found the structures, with the middle of a smooth cutoff at 330 eV in the searches and then at 540 eV. HSE06, DD-PBE0 and HISS are single points at those structures, at 510 eV. DD-PBE0 has 1/ε∞ = 0.245 of exact exchange, by the film's calculated ε∞, and HISS is a double range-separated hybrid. An even number of electrons was relaxed without spin, and then tested for a lower magnetic state in r²SCAN, but in the hybrids only at saddles with a narrow gap. \"HSE06, relaxed\" is no single point, but has each structure converged again in HSE06. At each charge DFT relaxed starting structures about the site, and for a full shell that stayed there a learned potential proposed more. The lowest form at the site was taken, which needn't be the lowest in the cell. Where hops were searched, it then settled, step by step, into any lower minimum that it reaches with its electrons kept, either over less than 0.2 eV or, if that minimum is no hop away, by a way no higher than its lowest hop. Values are for the settled form unless they say otherwise. Only forms with the H on metal were searched, and a hydroxyl beside trapped electrons may lie lower, as one did by 1.1 eV in r²SCAN in a cell of amorphous SnO₂. Further electrons count as the defect's if a metal within 4.2 Å of the H has a good share of them, so their trap may be a new bond beside it. Some starts at −1 moved metals, an O or the H by 1 to 3 Å to make room for one, and how fast such a form arises is unknown. The learned potential followed up only the first round of those starts, and only where that gave a new or lower form. A formation energy has the Fermi level at the conduction edge, counts O from ½O₂ and H from ½H₂ at rest, and has Kumagai and Oba's correction for a charge's images. A level (q/q′) is the Fermi level at which those charges tie. Levels are counted from the same method's conduction edge in the perfect cell, with its atoms at rest, so a negative one is in the gap and a positive one in the band. That edge is at Γ, from a 2×2×2 mesh. Electrons that spread over more than a quarter of the atoms are the band's, and give no value. Atoms' shares and charges, lengths and harmonic wavenumbers are r²SCAN's. A free energy adds the ideal gas and three modes for each atom that comes or goes, and no other change in the film's vibrations or edges. To see whether the glass itself had relaxed, each full shell's form was undone, with any missing O put back in the best of up to 25 holes. A form one hop away wasn't, and may include such a gain. It's the end of one of the lowest few hops, and others may end lower. A metal counts as bonded to O and to H within 2.65 and 2.45 Å for In and 3.2 and 2.9 Å for La. A bond to O is broken or made if it passes that by 0.15 Å on both sides. Coordinates are in Å from the O, the vacant site, the H or the middle of two H.", "film's_making": "The film is modelled by 6 cubic and periodic cells of 150 atoms, with no surface and no hydrogen of their own. They're fully oxidised (In at +3, La at +3), so no cation dopes them, and they have no carriers. A learned potential cooled each from a melt, at 30 K/ps from 1,900 to 700 K, at no pressure. Its cations began mixed at random, and cells so small can't show whether they would separate. r²SCAN relaxed the cells to zero pressure, though a cube keeps a shear stress, mostly of 1 to 2 GPa, and aged them: it put a vacancy (neutral, and +2) or a proton at each O, or a hydride beside each metal atom, relaxed, undid that and relaxed again, and kept forms that were over 0.04 eV lower with no O–O or metal–metal bond. A wider search can still find lower ones. A sputtered or ALD film isn't made so, and its structure may differ.", "known_errors": "A random sample of defects was repeated, across some tens of amorphous oxides of In or Sn with various other cations. At the same structures, 34 r²SCAN levels differed in VASP by 0.03 eV, and 70 formation energies by 0.05 (root mean squares; 2 and 4% of the gap). From each method's conduction edge, 136 levels lay on average 0.53 eV higher in r²SCAN than in the RPA with G₀W₀'s edge, and 0.38 higher in HSE06 (20 and 14% of G₀W₀'s gap). DD-PBE0's and HISS's differed from the RPA's by 2 and 4% of it (root mean squares), though their gaps are 19 and 23% wider. None of those was a one-electron level, or that of a hydroxyl's own search. The following tests are of the same methods in amorphous In–Ga–Zn oxides, and not in this film. At 34 sites r²SCAN's search was repeated with twice the effort and another seed. Of their 60 forms, 49 kept their energy within 0.05 eV. Seven came out lower, by up to 0.4 eV (about 30% of r²SCAN's gap), and four higher, by up to 0.75. Forms in five compositions were relaxed again in cells eight times as large, in r²SCAN at the lower cutoff and with no new search. Some bare vacancies then gave their electrons to the band, and fell by 0.4 to 1.5 eV (30% of r²SCAN's gap or more), so the small cell can hold forms that a film wouldn't. They were all three neutral ones whose filled level lay within 0.3 eV of the conduction edge, three of 13 from there to 0.7, and seven of nine at +1 within 0.6, but none of 13 deeper forms. With electrons kept at the defect, 39 levels moved by 0.05 eV (root mean square; 4% of that gap), and 81 formation energies by 0.06, but 20 others, in which more than five atoms move over 0.5 Å, by 0.18 (15%). Those tests were made before starts that rearrange the film were added at −1. With about twice the starts, that form's energy then stayed within 0.05 eV at 11 of 16 sites, fell at two, by up to 0.7 eV (about half of r²SCAN's gap), and rose at three, by up to 0.5. In cells eight times as large, 20 forms with two electrons trapped beside one H were relaxed again too. Five of the nine whose filled level lay over r²SCAN's conduction edge or within 0.3 eV of it gave them to the band, but none of 11 deeper ones. With their electrons kept, their levels moved by 0.05 eV (root mean square; 3% of r²SCAN's gap).", "lab_check": "Nothing that this method gives for defects in this film has been checked against measurements. Against six measured amorphous oxides with Sn or Mg, HSE06's gaps were on average 31% too narrow, and HISS's and DD-PBE0's 12 and 15% off (root mean squares). What follows is of the same method in oxides of In, Ga and Zn alone. We found no measured thermodynamic level or formation energy of this defect in an amorphous film, so those and their trends with composition are unchecked. In crystalline ZnO, r²SCAN makes H on an O site a shallow donor, as is observed. Five of hydrogen's harmonic wavenumbers in crystalline ZnO and In₂O₃ were 5.3% from measured ones in r²SCAN (root mean square, with the stretches' anharmonicity taken out), which just misses our bar of 5%. This defect's two were 8% low and 5% high. HSE06's gap of amorphous InGaZnO₄ is 21% under measured ones, and DD-PBE0's and HISS's are 8 to 9% over.", "cell": {"atoms": "In50 La10 O90", "side_Å": 12.79, "film's_density_g/cm³": 6.82}, "site": "cell 2, site 135 (In2La2), an O that was chosen at random, apart from its cell's others", "that_O_in_the_perfect_film": {"its_metals_(and_how_many_O_each_has)": "In at 2.05 Å (4 O), In at 2.10 Å (5 O), La at 2.66 Å (6 O), La at 2.76 Å (7 O)", "Bader_charge_e": -1.29, "electron's_potential_energy_over_the_mean_at_O_eV": -0.32, "atoms_within_3.5_Å_xyz": "O 0.00 0.00 0.00; In -0.80 1.84 -0.42; In 1.30 -0.49 -1.58; La -1.20 -2.35 -0.35; La 1.70 -0.56 2.11; O -0.62 -0.41 -2.90; O 2.85 -0.89 -0.15; O 0.85 -2.79 1.19; O 0.90 -2.60 -1.62; O -0.26 0.31 3.34; O -2.98 -0.13 1.60; O -0.10 3.31 0.78"}, "cell's_gap_eV": {"r²SCAN": 1.58, "HSE06": 2.49, "DD-PBE0": 3.14, "HISS": 3.33, "HSE06, relaxed": 2.54}, "calculated_static_permittivity_in_the_correction": 17.0, "charges": [{"charge": "+1", "starting_structures": "26", "hydrogen_is": "H on metal", "hydrogen": [{"nearest_O_Å": 2.796, "its_metals": "In at 1.78 Å (3 O), La at 2.78 Å (6 O)", "Bader_charge_e": -0.44}], "from_the_chosen_site_Å": 0.25, "film's_change": {"furthest_move": "In by 1.10 Å", "move_over_0.5_Å": "3 In and 8 O", "bonds_broken": "6 In–O and 1 La–O", "bonds_made": "7 In–O"}, "atoms_within_3.5_Å_xyz": "H 0.00 0.00 0.00; In 1.38 0.41 -1.04; La -1.14 -2.53 -0.23; O -0.82 -0.71 -2.57; O 0.50 2.54 1.07; O 2.71 -0.81 0.12; In -1.39 2.64 0.26; O -0.73 2.46 -1.81; La 1.77 -0.63 2.52; O 0.79 -2.72 1.43; O 2.12 2.38 -1.32", "H's_wavenumbers_cm⁻¹": [1514, 677, 603], "formation_energy_eV": {"r²SCAN": 3.11, "HSE06": 3.1, "DD-PBE0": 3.4, "HISS": 3.64, "HSE06, relaxed": 3.09}, "of_which_the_images'_correction_in_r²SCAN_eV": 0.1, "a_lower_form_one_hop_away": {"hop": "from H on metal to a hydroxyl", "barrier_in_r²SCAN_eV": 1.52, "formation_energy_eV": {"r²SCAN": 2.73, "HSE06": 2.65, "DD-PBE0": 2.95, "HISS": 3.32, "HSE06, relaxed": 2.67}}, "to_add_for_a_free_energy_eV": {"note": "Those two gases can't be in equilibrium together. In H₂, water sets a far lower potential for O, which wasn't calculated."}}, {"charge": "0", "starting_structures": "10, of which 4 gave electrons to the conduction band", "hydrogen_is": "H on metal", "hydrogen": [{"nearest_O_Å": 2.619, "its_metals": "In at 1.79 Å (3 O), La at 2.87 Å (5 O)", "Bader_charge_e": -0.41}], "trapped_electrons": {"of_the_highest_filled_level": "In with 4 O has 29% (and gains 0.50 e), In with 3 O has 6% (and gains 0.28 e)", "closest_of_those_metals": "In–In at 3.18 Å, against 3.34 in the perfect film"}, "from_the_chosen_site_Å": 0.93, "film's_change": {"furthest_move": "O by 0.62 Å", "move_over_0.5_Å": "1 O", "bonds_broken": "1 La–O", "bonds_made": "1 In–O"}, "trapped_electrons'_Kohn–Sham_level_eV": {"r²SCAN": 0.0, "HSE06": -0.41, "DD-PBE0": -1.04, "HISS": -0.89, "HSE06, relaxed": -0.4}, "formation_energy_eV": {"r²SCAN": 4.43, "HSE06": 4.3, "DD-PBE0": 4.31, "HISS": 4.67, "HSE06, relaxed": 4.28}}, {"charge": "−1", "starting_structures": "80, of which 22 gave electrons to the conduction band, 3 went to another place or bonding and 5 trapped their charge elsewhere in the film", "hydrogen_is": "H on metal", "hydrogen": [{"nearest_O_Å": 2.484, "its_metals": "In at 1.80 Å (2 O), La at 2.61 Å (8 O)", "Bader_charge_e": -0.45}], "trapped_electrons": {"of_the_highest_filled_level": "In with 3 O has 19% (and gains 0.66 e), In with 2 O has 16% (and gains 0.67 e)", "closest_of_those_metals": "In–In at 2.68 Å, against 3.34 in the perfect film"}, "from_the_chosen_site_Å": 1.88, "film's_change": {"furthest_move": "O by 0.90 Å", "move_over_0.5_Å": "1 O and 1 In", "bonds_broken": "2 In–O", "bonds_made": "1 In–O"}, "atoms_within_3.5_Å_xyz": "H 0.00 0.00 0.00; In 1.56 0.86 -0.23; O -1.34 -0.71 1.97; O -2.00 1.46 -0.43; La -0.87 0.48 -2.41; In -1.83 1.33 1.69; O -2.51 -1.13 -0.89; O 0.97 -1.11 -2.58; O 1.10 1.90 -2.03; La 0.55 -2.96 -0.08; O 1.65 2.50 1.05", "H's_wavenumbers_cm⁻¹": [1594, 676, 554], "trapped_electrons'_Kohn–Sham_level_eV": {"r²SCAN": -0.68, "HSE06": -1.26, "DD-PBE0": -1.9, "HISS": -1.81, "HSE06, relaxed": -1.3}, "formation_energy_eV": {"r²SCAN": 4.33, "HSE06": 3.92, "DD-PBE0": 3.63, "HISS": 3.82, "HSE06, relaxed": 3.89}, "of_which_the_images'_correction_in_r²SCAN_eV": 0.07, "to_add_for_a_free_energy_eV": {"note": "Those two gases can't be in equilibrium together. In H₂, water sets a far lower potential for O, which wasn't calculated."}}], "level_(+1/−1)_from_the_conduction_edge_eV": {"r²SCAN": 0.61, "HSE06": 0.41, "DD-PBE0": 0.11, "HISS": 0.09, "HSE06, relaxed": 0.4}, "that_level_with_the_lower_forms_one_hop_away_eV": {"r²SCAN": 0.8, "HSE06": 0.64, "DD-PBE0": 0.34, "HISS": 0.25, "HSE06, relaxed": 0.61}, "stable_charge_at_the_conduction_edge,_before_any_hop": {"r²SCAN": "+1", "HSE06": "+1", "DD-PBE0": "+1", "HISS": "+1", "HSE06, relaxed": "+1"}, "those_methods_agree_on_it": true, "formation_energy_of_this_site's_vacancy_with_no_H,_before_any_settling_elsewhere,_by_charge_eV": {"+2": {"r²SCAN": 3.41, "HSE06": 3.47, "DD-PBE0": 4.08, "HISS": 4.43, "HSE06, relaxed": 3.49}, "0": {"r²SCAN": 3.23, "HSE06": 3.03, "DD-PBE0": 3.04, "HISS": 3.43, "HSE06, relaxed": 3.02}}, "energy_of_filling_it_from_H₂,_for_each_H,_with_electrons_at_the_conduction_edge_eV": {"from charge 0 to +1": {"r²SCAN": -0.13, "HSE06": 0.07, "DD-PBE0": 0.36, "HISS": 0.21, "HSE06, relaxed": 0.07}, "from charge +2 to +1": {"r²SCAN": -0.31, "HSE06": -0.37, "DD-PBE0": -0.68, "HISS": -0.79, "HSE06, relaxed": -0.4}}, "notes": ["At charge +1, the film doesn't go back once the defect is undone, but in r²SCAN stays 0.22 eV over where it began.", "At charge 0, in r²SCAN, HSE06 and relaxed HSE06, the highest filled level lies over the conduction edge or within 0.6 eV of it, so in a larger cell the band may take its electrons."], "note_on_the_runs": "A run of rough relaxations has up to four, with the time of all and the steps of the longest.", "run_times": ["rough r²SCAN relaxations of a search, in our DFT code, 55 runs (150 atoms): 69 to 2,507 s each on 4 vCPUs (AMD EPYC, Intel Xeon).", "relaxations with a learned potential, and not DFT, 3 runs (150 atoms): 5 to 6 s each on one shared H100.", "r²SCAN relaxation and single point, in our DFT code, 5 runs (150 atoms): 207 to 1,077 s each on 8 vCPUs (AMD EPYC, Intel Xeon).", "single points in HSE06, DD-PBE0, HISS, with the search for lower states, in our DFT code, 3 runs (150 atoms): 38 to 142 s each on one H100.", "HSE06 relaxation and single point, in our DFT code, 3 runs (150 atoms): 24 to 59 s each on one H100.", "r²SCAN force constants by finite differences, in our DFT code, 3 runs (150 atoms): 206 to 403 s each on 8 vCPUs (Intel Xeon).", "the molecule O₂ in each method, in our DFT code (2 atoms): 634 s on 8 vCPUs (Intel Xeon).", "the molecule H₂ in each method, in our DFT code (2 atoms): 108 s on 8 vCPUs (AMD EPYC 9755).", "single points in HSE06, DD-PBE0, HISS, with the search for lower states, in our DFT code (150 atoms): 776 s on 16 vCPUs (AMD EPYC).", "HSE06 relaxation and single point, in our DFT code (150 atoms): 495 s on 16 vCPUs (Intel Xeon).", "single points in r²SCAN, HSE06, DD-PBE0, HISS, with the search for lower states, in our DFT code (150 atoms): 2,173 s on 32 vCPUs (AMD EPYC).", "single points in HSE06, with the search for lower states, in our DFT code (150 atoms): 37 s on one H100."]}